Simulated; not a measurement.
{"formula": "Cu2MnGaS4", "space_group": "I-42m", "property": "band gap", "method": {"name": "HSE06, without phonons or spin–orbit coupling", "program": "dft", "known_error": "In our tests HSE06 and r²SCAN disagreed on which magnets are half-metals, as on Co₂MnSi and Co₂FeSi, and we have no test of one spin's gap against measurement."}, "notes": ["HSE06 exaggerates a metal's splitting of the spins, and can make a half-metal of one that really has no such gap, or no moments.", "The calculation keeps the crystal's symmetry, so it could miss a gap that needs orbitals or charges to order, or atoms to pair.", "The remaining notes are on the crystal's structure and ground state.", "Without a U, r²SCAN can turn an insulating sulfide or selenide with moments into a metal, as r²SCAN did GaV₄S₈ in our tests, though most such metals had no gap in HSE06 either.", "r²SCAN can give a metal moments that are too large, or that the real one lacks, and can choose the wrong order."], "caution": "The crystal's structure or ground state is in some doubt; see the notes after the results.", "values": {"band_gap_eV": 0.0, "gap_of_one_spin_eV": 2.92}, "structure": {"cell": {"a": 5.346, "c": 10.558}, "sites": [["Cu", "4d", 0, 0.5, 0.25], ["Mn", "2a", 0, 0, 0], ["Ga", "2b", 0, 0, 0.5], ["S", "8i", 0.2438, 0.2438, 0.3714]], "relaxed_in": "r²SCAN", "starting_structure": "a calculated one from the Alexandria database"}, "ground_state": {"method": "r²SCAN", "program": "dft", "energy_above_hull_meV_per_atom": 8, "band_gap_eV": 0.0, "magnetic_order": "ferromagnetic"}, "notes_on_the_results": {"notes": ["It is a half-metal in HSE06: the minority spin has a gap of 2.92 eV, with the Fermi level about 0.4 eV above the gap's lower edge.", "In r²SCAN it is a half-metal too.", "The remaining notes are on the crystal's structure and ground state.", "The Mn ions lie on a symmetry axis and, by a rough count from the net moment, may have their d level partly filled. Uniform strains that split it led to no clearly lower state, but no run started from a Jahn–Teller distortion that alternates from ion to ion. So r²SCAN could have missed a gap that needs such a distortion, or an order of the orbitals or charges."]}, "run_times": {"this_property": ["HSE06 single point with band energies, 2 runs (8 atoms, 5×5×5 k-mesh, bands at 9 k-points, spin-polarised): 4.5 to 4.7 min each on 16 vCPUs (AMD EPYC).", "PBEsol+U single point, 2 runs (8 atoms, 16 k-points, spin-polarised): 6 s each on 4 vCPUs (AMD EPYC).", "PBEsol+U search for the lowest filling of the orbitals (8 atoms, 16 k-points, spin-polarised, light settings): 4 s on 4 vCPUs (AMD EPYC).", "Together these used 2.5 vCPU-hours."]}}